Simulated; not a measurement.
{"formula": "Pr2O2(CN2)", "space_group": "P-3m1", "property": "lattice thermal conductivity", "of": {"temperature_K": 600}, "method": {"name": "the phonons' Boltzmann equation with three-phonon, four-phonon and isotope scattering, and wave-like tunnelling between branches, on forces from r²SCAN", "program": "Our DFT code, phono3py 4.13 and FourPhonon 1.3, with our own scripts for the force constants", "known_error": "In our tests near 300 K, some in PBEsol, crystals that were too anharmonic for this method or had imaginary modes came out at 0.3 to 4 times the measured value."}, "notes": ["The crystal is taken as perfectly ordered, and any mixing of its elements on one kind of site, as in a solid solution, would usually lower the conductivity, and greatly if their masses differ widely.", "Wavevectors q are in the reciprocal axes of the conventional cell.", "Our tests of these vibrations against measurement had no crystal with a partly filled 4f shell in the core.", "The remaining notes are on the crystal's structure and ground state.", "Pr is calculated as trivalent, with its 4f electrons held in the core, so their moment and levels are left out. Its PAW file is pslibrary's, regenerated with an added f projector that was set by agreement with VASP.", "Pr's filled 4f level can really lie above the anions' bands, and narrow the gap greatly.", "The gap in r²SCAN is usually too narrow, unless a real 4f level lies inside it."], "caution": "Some of these results are doubtful; see the notes after them.", "structure": {"cell": {"a": 3.949, "c": 8.386}, "sites": [["Pr", "2d", "1/3", "2/3", 0.3184], ["C", "1a", 0, 0, 0], ["O", "2d", "1/3", "2/3", 0.6037], ["N", "2c", 0, 0, 0.1465]], "relaxed_in": "r²SCAN", "starting_structure": "a calculated one from the Materials Project"}, "values": {"conductivity_W_per_m_K": null}, "ground_state": {"method": "r²SCAN", "program": "our DFT code", "energy_above_hull_meV_per_atom": 0, "magnetic_order_without_4f_moments": "none"}, "notes_on_the_results": {"notes": ["The conductivity isn't settled, since at 600 K the calculated widths of its phonons are on average 11.5% of their frequencies, and we trust this perturbation theory only up to 8%. Without four-phonon scattering, whose calculated rates are unsure once they are so high, the mean width would be 5.8%. The fitted force constants give no imaginary phonon.", "The solution itself came to 4.06 W/(m K), as a mean over directions. That and the figures below may be far off, and count as no values. In our tests, crystals that were too anharmonic mostly came out at 0.4 to 0.9 times their measured conductivities, but CuI at 4 times. The force constants were fitted to the forces in 114 randomly displaced supercells, with Born charges found by perturbation theory in our DFT code with r²SCAN.", "By direction, the solution came to 4.54 W/(m K) in the plane of a and b, and 3.10 along c.", "The heat capacity is 2.27 MJ/(m³ K). In displacements as large as classical thermal motion's, the cubic forces are 23% of the harmonic ones. The strongest bonds set that figure, which says little of a loosely held atom. Over all the modes, most of which carry little heat, the phonons' widths are on average 11.5% of their frequencies, and would be 5.8% without four-phonon scattering. Four-phonon collisions make 27% of the scattering of those that carry the heat.", "Half of the heat is carried by phonons below 77 cm⁻¹, and nine tenths below 161, in a spectrum that reaches 2190 and whose widest gap runs from 1318 to 2025. Half is carried by free paths of over 11 nm, in modes that hold 2.8% of the heat capacity. Half is carried by phonons that are faster than 2.8 km/s, and half by those that live longer than 4.0 ps. These medians follow whichever modes still carry the heat, so more scattering can raise them.", "By frequency, in steps of 25 cm⁻¹ from zero, the shares of the heat are 6, 22, 21, 17, 14, 8, 4, 2, 1 and 0%, with 5% above 250. By branch, counted from the lowest at each wavevector, the first 6 carry 20, 32, 24, 8, 8 and 2%, and the other 15 together 6%.", "These are the 8 modes with the largest shares of the heat on this mesh of 1,575 wavevectors, each with its number of equivalent wavevectors, its frequency, speed and lifetime, and their joint share: branch 3 at q = (1/15, 0, 0), ×6, 37 cm⁻¹, 5.6 km/s, 24 ps, 5.6%; branch 2 at q = (0, 1/15, 1/7), ×6, 27 cm⁻¹, 3.2 km/s, 30 ps, 1.9%; branch 1 at q = (1/15, 0, 0), ×6, 11 cm⁻¹, 2.1 km/s, 50 ps, 1.7%; branch 2 at q = (1/15, 0, 0), ×6, 19 cm⁻¹, 2.9 km/s, 27 ps, 1.6%; branch 3 at q = (1/15, 0, 1/7), ×6, 44 cm⁻¹, 4.8 km/s, 11 ps, 1.6%; branch 3 at q = (1/15, 1/15, 0), ×6, 63 cm⁻¹, 5.4 km/s, 9.2 ps, 1.4%; branch 2 at q = (1/15, 0, 1/7), ×6, 27 cm⁻¹, 3.2 km/s, 22 ps, 1.4%; branch 3 at q = (1/15, 1/15, 1/7), ×12, 65 cm⁻¹, 5.0 km/s, 4.6 ps, 1.2%. The modes nearest Γ also stand for the longer waves that the mesh misses, so their shares, and those of the lowest frequencies, depend on the mesh. The four-phonon rates are sampled at random, so the lifetime and share of a mode that is scattered mostly that way can be far off.", "It would be 51% higher without four-phonon scattering, the same with one isotope of each element, and 2% lower by relaxation times, which treat every collision as resisting the flow. Tunnelling between modes gives 14% of it, or 0.56 W/(m K), which is left out of the shares of the heat above. Our own correction for the longest sound waves, which phono3py's mesh samples poorly, gives 7% of the conductivity. In grains of 100 nm, whose walls scatter every phonon, it is 3.43 W/(m K), or 84% as much. That includes 0.56 W/(m K) of tunnelling, which was calculated again with the walls' scattering added to the modes' widths. Of the heat in those grains, tunnelling aside, half is carried below 86 cm⁻¹ and nine tenths below 173, and the lowest three branches carry 72%. With tunnelling, the conductivity within such a grain is 3.79 W/(m K) along a, 3.79 along b and 2.71 along c. Tunnelling isn't calculated again for the mean values without four-phonon scattering and with one isotope of each element, but is held at 0.56 W/(m K).", "By the fitted force constants, the lowest optical mode at Γ is 94 cm⁻¹, moving the atoms mostly perpendicular to c, with 88% of its kinetic energy on Pr; and the lowest mode of the waves that double the cell, at A, is 14 cm⁻¹, moving the atoms mostly perpendicular to c, with 82% of its kinetic energy on Pr. Under 40 cm⁻¹ the fit can be off by tens of cm⁻¹, and can hide a weak instability. A mode can be low because its atoms are heavy, so these shares needn't show which atom is held most loosely.", "At 600 K its phonons are strongly damped. Heat then also shifts their frequencies, which is left out, and can change the value by a third or more. The 4f levels of Pr, which scatter phonons and hold heat in a real crystal, are left out.", "A separate calculation of its harmonic spectrum, by frozen waves, found no imaginary mode at its own wavevectors."]}, "run_times": {"this_property": ["Drawing of randomly displaced supercells: 1 s on 4 vCPUs (AMD EPYC).", "Our DFT code, r²SCAN single point, 118 runs: from 7 s (21 atoms, 2×2×2 k-mesh) to 22 s (35 atoms, 2×2×2 k-mesh) on 4 vCPUs, summing to 29 min.", "Our DFT code, r²SCAN DFPT permittivity and Born charges with their ground state (7 atoms, 108 k-points, 144-point k-mesh for the field's response in a reduced basis, 400-point k-mesh for the sum of the electric susceptibility): 96 s on 4 vCPUs (Intel Xeon).", "phono3py and FourPhonon, phonon Boltzmann transport with three-phonon scattering and randomly sampled four-phonon processes, after a fit of force constants to given forces (7 atoms, 1,575 three-phonon q-points): 3.8 min on 16 vCPUs (AMD EPYC).", "Together these used 3.1 vCPU-hours."]}}